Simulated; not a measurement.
{"formula": "NaIn2PuBr6", "space_group": "R3", "property": "Bader charges", "method": {"name": "r²SCAN+U (U = 1 eV on Pu), with Bader's analysis of the density", "program": "our DFT code", "known_error": "In our tests on over 100 crystals, our DFT code's and VASP's mean charges of an element differed by 0.01 e in the median, and by about 0.3 e at most, in perchlorates, where our DFT code's match a calculation with all the electrons."}, "notes": ["A Bader charge is not an oxidation state: in a salt it's usually smaller, and in an alloy it also counts how the atoms share the space.", "Our own script averages the atoms' charges, and gives any maximum of the density on a bond between two like atoms of a non-metal or metalloid to those atoms.", "The values leave out spin–orbit coupling.", "The remaining notes are on the crystal's structure and ground state.", "r²SCAN+U can choose the wrong magnetic order, or give one to a crystal that really has none."], "caution": "The crystal's structure or ground state is in some doubt; see the notes after the results.", "values": {"mean_charges_e": {"Na": 0.88, "In": 0.76, "Pu": 1.95, "Br": -0.72}, "mean_basin_volumes_Å3": {"Na": 9.8, "In": 35.3, "Pu": 21.5, "Br": 42.3}}, "structure": {"cell": {"a": 7.975, "c": 19.555}, "sites": [["Na", "3a", 0, 0, 0], ["In", "3a", 0, 0, 0.2144], ["In", "3a", 0, 0, 0.719], ["Pu", "3a", 0, 0, 0.5046], ["Br", "9b", 0.0084, 0.4182, 0.7621], ["Br", "9b", 0.0241, 0.6066, 0.2634]], "relaxed_in": "r²SCAN+U (U = 1 eV on Pu)", "starting_structure": "a calculated one from the Alexandria database"}, "ground_state": {"method": "r²SCAN+U", "program": "our DFT code", "energy_above_hull_meV_per_atom": 13, "magnetic_order": "ferromagnetic", "kind_of_order_is_decided_in_this_method": false}, "notes_on_the_results": {"notes": ["The remaining notes are on the crystal's structure and ground state.", "The ground state's moments on plutonium are the spins alone, without the orbital moments that spin–orbit coupling brings. The real moments on plutonium, and their order, may be quite different, or they may vanish.", "The magnetic order is undecided, since the lowest states are too close to rank with confidence. The spins lie 8.0 Å or more apart and hardly couple, so they would be paramagnetic at all but the lowest temperatures.", "An order of the f orbitals strains the crystal by up to 0.2% and shifts atoms by up to 0.02 Å, which is averaged out in the structure that is given."]}, "run_times": {"this_property": ["Our DFT code, r²SCAN+U single point with Bader charges (10 atoms, 144 k-points, spin-polarised): 2.8 min on 16 vCPUs (Intel Xeon)."]}}